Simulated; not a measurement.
{"formula": "IrZnIn", "space_group": "Imma", "property": "relaxed structure and formation energy", "method": {"name": "r²SCAN", "program": "our DFT code", "known_error": "On alloys and other crystals with few anions or none in our tests, it missed measured formation enthalpies by 0.05 eV per atom and volumes by 1.5% on average. Its competing phases and elements may have used any of our builds. Put on one zero, their energies agreed within 0.13 meV per atom in nine of ten, but about one magnetic run in fifty ended in another state."}, "notes": ["A learned potential took the relaxation's first steps, and DFT finished it. No distortion of lower symmetry was looked for, except any that an order of spins or orbitals brings, so the crystal may be unstable against one.", "The values with spin–orbit coupling rest on a further run, with no atom moved. All the others leave it out. In our tests on six compounds, our DFT code and VASP differed by 0.01 eV per atom on average in the coupling's effect on the formation energy.", "The hull is built from a list of measured and predicted phases of these elements, in the same method. Most of those were relaxed by a learned potential and then loosely by DFT, which in a few left the potential's cell as it was.", "In our tests the cohesive energies of 22 transition metals missed by 0.4 eV per atom on average, and a compound carries its elements' errors in proportion.", "The states at the Fermi level are averaged over about 0.1 eV.", "The formation energy is relative to fcc Ir, hcp Zn and tetragonal In."], "values": {"formation_energy_eV_per_atom": -0.271, "energy_above_hull_meV_per_atom": 21, "cohesive_energy_eV_per_atom": 3.94, "band_gap_eV": 0.0, "states_at_fermi_level_per_eV_per_atom": 0.28, "unenhanced_sommerfeld_coefficient_mJ_per_K2_per_mol_of_atoms": 0.67, "density_g_per_cm3": 10.72, "volume_Å3_per_atom": 19.22, "magnetic_order": "none", "formation_energy_with_spin_orbit_eV_per_atom": -0.257, "band_gap_with_spin_orbit_eV": 0.0, "states_at_fermi_level_with_spin_orbit_per_eV_per_atom": 0.3, "dimensions_of_bonding": 3, "is_polar": false, "nearest_neighbours_Å": {"Ir–In": 2.66, "Ir–Zn": 2.66}, "neighbours": {"Ir": "4 Zn at 2.66 Å, 4 In at 2.66 Å and 2 Ir at 2.89 Å", "Zn": "4 Ir at 2.66 Å, 4 In (2 at 2.89 and 2 at 3.12 Å) and 2 Zn at 3.20 Å", "In": "4 Ir at 2.66 Å, 4 Zn (2 at 2.89 and 2 at 3.12 Å) and 2 In at 3.20 Å"}, "lowest_mixture_of_other_formulas": [{"formula": "Ir4Zn9", "space_group": "I4/mmm", "share_of_atoms": 0.433, "formation_energy_eV_per_atom": -0.305, "structure_is_from": "our own calculations"}, {"formula": "IrIn2", "space_group": "Fm-3m", "share_of_atoms": 0.4, "formation_energy_eV_per_atom": -0.282, "structure_is_from": "Alexandria"}, {"formula": "Ir2ZnIn2", "space_group": "Immm", "share_of_atoms": 0.167, "formation_energy_eV_per_atom": -0.282, "structure_is_from": "Alexandria"}], "energy_above_that_mixture_meV_per_atom": 21}, "structure": {"cell": {"a": 5.77, "b": 6.407, "c": 6.239}, "sites": [["Ir", "4c", 0.25, 0.25, 0.25], ["Zn", "4a", 0, 0, 0], ["In", "4b", 0, 0, 0.5]], "relaxed_in": "r²SCAN", "before_relaxation": {"source": "a calculated one from the Alexandria database", "space_group": "Imma", "cell": {"a": 5.824, "b": 6.472, "c": 6.31}, "sites": [["Ir", "4c", 0.25, 0.25, 0.25], ["Zn", "4a", 0, 0, 0], ["In", "4b", 0, 0, 0.5]]}}, "notes_on_the_results": {"notes": ["Another structure of this formula, one from Alexandria in space group Pmmm, lies 12 meV per atom below the crystal. That structure has a formation energy of −0.283 eV per atom and 19.0 Å³ per atom, and is listed with 3 atoms in its primitive cell. On its own mesh of k-points, that structure's gap is zero in r²SCAN.", "No lower state came from starting with parallel spins.", "Its electrons could fill whole bands, but these overlap the next by at least 0.98 eV."]}, "run_times": {"relaxation_and_ground_state": ["The learned potential PET-MAD, first guess at the structure, which DFT may not use (6 atoms): 12 s on 4 vCPUs (AMD EPYC).", "Our DFT code, r²SCAN single point, 5 runs (6 atoms): from 9 s (288 k-points, light settings) to 18 s (288 k-points, spin-polarised, light settings) on 4 vCPUs (Intel Xeon), summing to 71 s.", "Our DFT code, r²SCAN relaxation (6 atoms, 7×7×7 k-mesh, 5 steps): 21 s on 4 vCPUs (Intel Xeon).", "Our DFT code, r²SCAN single point with band energies (6 atoms, 432 k-points, bands at 322 k-points): 10 s on 16 vCPUs (Intel Xeon).", "Our DFT code, r²SCAN single point with density of states (6 atoms, 192 k-points, 1,536-point k-mesh for the density of states): 25 s on 4 vCPUs (Intel Xeon).", "Our DFT code, r²SCAN+SOC single point with density of states (6 atoms, 192 k-points, 1,536-point k-mesh for the density of states): 16 s on 16 vCPUs (Intel Xeon).", "Together these used 16 vCPU-minutes."]}}